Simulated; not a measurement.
{"formula": "VPO4", "space_group": "Cc", "property": "electric field gradients and quadrupole couplings", "method": {"name": "r²SCAN+U (U = 1 eV on V)", "program": "dft", "known_error": "In our tests on 74 crystals, none a known magnet or with a U, 83 quadrupole couplings lay typically 10% from the measured ones, but small ones can be far off, and in four salts with nearly degenerate d orbitals Fe's Mössbauer splittings were mostly 1.6 to 3 times too large."}, "notes": ["The gradients are for atoms at rest. Vzz is the tensor's principal value of largest size. A coupling is the size of eQVzz/h, for the isotope's tabulated quadrupole moment Q (Stone, IAEA, INDC(NDS)-0833, 2021). A site's number counts its element's sites in the structure's order.", "The gradients are those of the magnetic state, whose order, uneven filling of the orbitals or slight distortion can give a site a gradient or an asymmetry that the structure's symmetry forbids. Where it makes a site's atoms differ, the largest is given. An NQR line leaves out the hyperfine field of that order, which would split it.", "The remaining notes are on the crystal's structure and ground state.", "In our tests on oxides, the gap in r²SCAN with a U missed measured ones by 0.5 eV on average, and was about as often too wide as too narrow.", "r²SCAN+U can choose the wrong magnetic order, or give one to a crystal that really has none."], "caution": "Some of these results are doubtful; see the notes after them.", "structure": {"cell": {"a": 5.738, "b": 9.112, "c": 5.296, "beta": 120.46}, "sites": [["V", "4a", 0, 0.1176, 0], ["P", "4a", 0.0298, 0.3713, 0.5277], ["O", "4a", 0.1077, 0.2836, 0.3316], ["O", "4a", 0.2672, 0.0371, 0.8672], ["O", "4a", 0.2875, 0.4702, 0.6767], ["O", "4a", 0.502, 0.2178, 0.2503]], "relaxed_in": "r²SCAN+U (U = 1 eV on V)", "starting_structure": "a calculated one from the Alexandria database"}, "values": {"sites": {"V": {"Vzz_1e21_V_per_m2": -5.96, "asymmetry": 0.97, "Vzz_axis": "towards a neighbouring O", "isotope": "51V", "quadrupole_coupling_size_MHz": 7.5, "highest_NQR_line_MHz": 1.44}, "P": {"Vzz_1e21_V_per_m2": 2.03, "asymmetry": 0.34}, "O1": {"Vzz_1e21_V_per_m2": 8.87, "asymmetry": 0.87, "isotope": "17O", "quadrupole_coupling_size_MHz": 5.49, "highest_NQR_line_MHz": 1.48}, "O2": {"Vzz_1e21_V_per_m2": 9.47, "asymmetry": 0.69, "isotope": "17O", "quadrupole_coupling_size_MHz": 5.86, "highest_NQR_line_MHz": 1.63}, "O3": {"Vzz_1e21_V_per_m2": 8.89, "asymmetry": 0.86, "isotope": "17O", "quadrupole_coupling_size_MHz": 5.51, "highest_NQR_line_MHz": 1.49}, "O4": {"Vzz_1e21_V_per_m2": 10.5, "asymmetry": 0.03, "isotope": "17O", "quadrupole_coupling_size_MHz": 6.53, "highest_NQR_line_MHz": 1.96}}}, "ground_state": {"method": "r²SCAN+U", "program": "dft", "energy_above_hull_meV_per_atom": 94, "magnetic_order": "ferromagnetic", "kind_of_order_is_decided_in_this_method": false}, "notes_on_the_results": {"notes": ["By Löwdin's projections, V's d orbitals hold 3.14 electrons, and dxy + dx²−y² − (dxz + dyz)/2 − dz² is −0.42, with z along the axis of Vzz. These counts move charge from anions to cations, so they compare only between sites with like neighbours, and to about 0.03 electron. A positive imbalance makes Vzz more positive, but uneven p orbitals, which aren't counted, often outweigh it.", "Where the asymmetry is near 1, Vzz's sign and axis say little.", "The remaining notes are on the crystal's structure and ground state.", "The crystal lies 94 meV per atom above another structure of this formula, a measured one (COD 8103857) in space group Cmcm.", "The magnetic order is undecided, since the lowest states are too close to rank with confidence.", "The gap depends on the order: in r²SCAN+U and on the same k-points, another state, with opposed spins and no net moment, has a gap that is 0.37 eV wider.", "The electrons with a U may settle in several states, and this is the lowest that a search found in this cell."]}, "run_times": {"this_property": ["r²SCAN+U single point with electric field gradients (12 atoms, 336 k-points, spin-polarised): 18 s on 16 vCPUs (AMD EPYC).", "r²SCAN+U single point (12 atoms, 336 k-points, spin-polarised): 18 s on 16 vCPUs (AMD EPYC).", "Together these used 9.6 vCPU-minutes."]}}